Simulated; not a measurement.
{"formula": "InGa2Sb3", "space_group": "Cc", "property": "point defect", "of": {"defect": "Sb on In's site"}, "method": {"name": "r²SCAN+rVV10 supercell at one k-point, searched from several starting structures in PBEsol, corrected for its size, and set against HSE06's band edges", "program": "VASP 6.6.1, with our DFT code for the band edges and the permittivity, and pydefect 0.10.1 for the correction", "known_error": "This sort of defect wasn't checked systematically, but donors' levels deeper than 0.1 eV were 0.4 eV from measured ones on average, and anion vacancies' 0.6 eV; formation energies were 0.5 eV off for Schottky and Frenkel pairs, nearly all in halides, and a like calculation of neutral oxygen vacancies was 0.8 eV off."}, "notes": ["Only the nearest neighbours are listed, so longer bonds may be left out.", "The remaining notes are on the crystal's structure and ground state.", "The ground state's two gaps alone don't show whether spin–orbit coupling has inverted the bands.", "With spin–orbit coupling a gap in r²SCAN+rVV10 is usually too narrow, unless the bands are inverted, so it needn't be nearer the real one than the gap without."], "caution": "Some of these results are doubtful; see the notes after them.", "values": {"host_band_gap_eV": 0.64, "stable_charges": [2, 1, 0], "further_charges_may_be_stable": true, "transition_levels": [{"charges": "+2/+1", "above_valence_band_eV": 0.24, "below_conduction_band_eV": 0.41}, {"charges": "+1/0", "above_valence_band_eV": null, "below_conduction_band_eV": null}], "formation_energy_with_fermi_level_at_valence_band_top_eV": {"+2": 0.9, "+1": 1.14, "0": null}, "formation_energy_with_fermi_level_in_mid_gap_eV": 1.46, "growth_for_these_energies": {"favours_the_defect": "most", "chemical_potentials_from_elements_at_0_K_eV": {"Sb": 0.0, "In": -0.4}, "in_equilibrium_with": ["the phases into which the crystal would decompose, in its place", "elemental Sb", "solid InSb from the Materials Project"]}, "opposite_growth": {"chemical_potentials_from_elements_at_0_K_eV": {"Sb": -0.4, "In": 0.0}, "in_equilibrium_with": ["the phases into which the crystal would decompose, in its place", "elemental In", "solid InSb from the Materials Project"], "adds_to_formation_energy_eV": 0.8}, "unpaired_electrons": {"+2": 0, "+1": 1}, "capture_of_a_carrier": {"charge_before": 2, "captures": "electron", "zero_phonon_line_eV": 0.41, "relaxation_energy_eV": 0.13, "mean_phonon_energy_meV": 17, "huang_rhys_factor": 8.0, "classical_barrier_to_nonradiative_capture_eV": 0.14, "emission_peak_if_radiative_eV": 0.28, "emission_width_at_300_K_eV": 0.2}}, "structure": {"cell": {"a": 7.64, "b": 13.249, "c": 7.629, "beta": 109.3}, "sites": [["In", "4a", 0, 0.0855, 0], ["Ga", "4a", 0.0002, 0.4168, -0.0002], ["Ga", "4a", 0.4995, 0.246, 0.9993], ["Sb", "4a", 0.3652, 0.4079, 0.1119], ["Sb", "4a", 0.3684, 0.2412, 0.6294], ["Sb", "4a", 0.3898, 0.0817, 0.1312]], "relaxed_in": "r²SCAN+rVV10", "starting_structure": "a calculated one from the Alexandria database"}, "ground_state": {"method": "r²SCAN+rVV10", "program": "our DFT code", "energy_above_hull_meV_per_atom": 7, "magnetic_order": "none"}, "notes_on_the_results": {"notes": ["Charges from +2 to −4 were calculated, in a supercell of 48 atoms whose images lie 11.7 Å apart. There, at one mean-value k-point, away from Γ, VASP relaxed 24 defect structures with PBEsol, and then, with r²SCAN+rVV10, the best at each charge that the defect held. A relaxation stops, often at its first step in the second functional, once it is predicted to gain under 4 meV more in the first or 8 meV in the second, and that gain is counted. One that runs out of steps may have up to 50 meV left. The size correction (after Kumagai and Oba) uses a static permittivity of 14.4 to 15.1 by axis, from our DFT code's perturbation theory with r²SCAN. That functional gives this crystal a direct gap of only 0.32 eV, so the permittivity is a rough one, from a coarse k-mesh that avoids the points of high symmetry.", "Aligned by the mean electrostatic potential, HSE06's valence-band top lies 0.14 eV below r²SCAN+rVV10's, and its conduction-band bottom 0.20 eV above r²SCAN+rVV10's, whose gap is 0.31 eV with the supercell's settings. These values leave out spin–orbit coupling, which narrows the ground state's gap by 0.22 eV. Unless it is said below, a deep level stays put while those edges move, so its depth changes by that edge's shift.", "The level (+1/0) isn't given: a further electron may well be held like the one before it, but this method can't show how deeply. It isn't known whether the defect can turn negative.", "At a charge of +2, it has 4 Sb at 2.84 to 2.88 Å, where In had 4 Sb at 2.81 Å. At a charge of +1, with one unpaired electron and 77% of the atoms' spin on five Sb, it has 4 Sb at 2.88 to 2.95 Å, where In had 4 Sb at 2.81 Å.", "At a charge of 0 it or the atoms near it can rearrange, but the best such structure that was found misses being stable by 0.02 eV where it comes nearest: it has 3 Sb at 2.84 Å and 3 Ga at 3.36 to 3.39 Å, where In had 4 Sb at 2.81 Å (of which 1 Sb is now 3.85 Å away), and lies 1.6 Å off the site.", "These energies put the crystal 7 meV per atom above its competing phases of other formulas, which is within the functional's error, so it is taken as level with them, which narrows the chemical potentials' range or fixes them.", "At a charge of +2 the defect can capture an electron from the conduction-band bottom, which frees 0.41 eV. The atoms then move, by 3.1 amu^½ Å in mass-weighted distance, and give 0.13 eV to phonons, so the emission peaks at 0.28 eV. By the forces that set off that motion, the phonons' mean energy is 17 meV, and so the Huang–Rhys factor is 8.0. That makes the band 0.11 eV wide at half its height in the cold, and 0.20 eV at 300 K. The two states' parabolas cross 0.14 eV up, which is the classical barrier to capture without light. Any error in HSE06's gap passes into these energies. Stiff modes rule the phonons' mean energy, so the Huang–Rhys factor is a lower bound. In our tests in GaN, this method's emission peaks were 0.15 to 0.9 eV too low.", "That near the valence-band top, and at so high a charge, (+2/+1) may not lie in the gap at all, given the error of the correction for the cell's size.", "These further numbers aren't settled. By r²SCAN+rVV10's own states, at +2, +1, 0, −1, −2, −3 and −4, (+1/0) lies 0.01 eV inside the conduction band.", "These numbers aren't settled, and are only for information. With the Fermi level at the valence-band top, the formation energy came out at 1.78 eV or less at a charge of 0. A bound isn't a run's energy, but that of the next charge with a weakly bound carrier added.", "With the Fermi level at the valence-band top, the formation energy is 3.16 eV at a charge of −1, 3.68 eV at −2, 5.31 eV at −3 and 6.70 eV at −4. By these runs those charges are never stable, and in a larger cell the defect may not keep them.", "The remaining notes are on the crystal's structure and ground state.", "In r²SCAN+rVV10, a gap as narrow as this crystal's is often half the real one, or less."]}, "run_times": {"this_property": ["Our DFT code, r²SCAN single point, 2 runs (12 atoms): 6 s (3×3×3 k-mesh) and 38 s (5×5×5 k-mesh) on 4 vCPUs.", "Our DFT code, r²SCAN single point with band energies, 4 runs (12 atoms, 4×4×4 k-mesh): from 13 s (bands at 4 k-points) to 68 s (bands at 94 k-points) on 4 vCPUs, summing to 1.9 min.", "Our DFT code, HSE06 single point with band energies (12 atoms, 36 k-points, bands at 1 k-point): 3.6 min on 16 vCPUs (Intel Xeon).", "Our DFT code, r²SCAN DFPT permittivity and Born charges with their ground state (12 atoms, 3×3×3 k-mesh): 8.5 min on 4 vCPUs (AMD EPYC 9R45).", "Our DFT code, r²SCAN DFPT Γ-point phonons with their ground state (12 atoms, 3×3×3 k-mesh): 3.0 min on one H100 GPU.", "pydefect, finite-size charge corrections, 28 runs: 2 to 3 s each on 4 vCPUs (AMD EPYC), summing to 65 s.", "Its runs, timed or not, include those on the perfect crystal, and any on an element, but not those behind its hull of competing phases."]}}